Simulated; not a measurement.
{"series": "Ions by the loss of Cp from HfCp2X2, in the gas", "what_changes": "the ligand X", "about": "These values are gathered from the members' own records, and the series may have further members that aren't given here. A pair of members is compared in the methods that have both. The methods disagree on it if two put it in opposite orders, each by more than any stated margin, and it's otherwise too close to tell if one is within that margin. Signs are counted likewise. A percentage is null where the mean size is within the margin. Agreement between methods doesn't show that they're right.", "quantities": [{"quantity": "the threshold at 0 K of dissociative attachment, with the electron on what is lost, in eV", "methods_and_checks": ["A threshold is the least energy that an electron has to bring for the parts at rest, with no barrier or resonance calculated, and a negative one means that the step gives out energy. Single points in PySCF, in a triple-zeta basis with diffuse functions (quadruple zeta for CCSD(T)), on ωB97X-D3(BJ) structures, with a shared spin–orbit shift and, unless the value is vertical, zero-point energy. A member may never have been made. Each ion has the lowest form that any start reached. Other isomers weren't searched for, and may lie lower. Thresholds of attachment aren't checked against measurements."], "members": [{"member": "e⁻ + HfCp2H2 → HfCpH2 + Cp⁻ (X = H)", "ωB97M-V": 3.13, "PBE0-D3(BJ)": 3.08, "r²SCAN-D4": 3.03, "B2GP-PLYP-D3(BJ)": 3.25}, {"member": "e⁻ + HfCp2Me2 → HfCpMe2 + Cp⁻ (X = Me)", "ωB97M-V": 2.75, "PBE0-D3(BJ)": 2.63, "r²SCAN-D4": 2.57, "B2GP-PLYP-D3(BJ)": 2.85}, {"member": "e⁻ + HfCp2F2 → HfCpF2 + Cp⁻ (X = F)", "ωB97M-V": 2.27, "PBE0-D3(BJ)": 2.13, "r²SCAN-D4": 2.12, "B2GP-PLYP-D3(BJ)": 2.31}, {"member": "e⁻ + HfCp2Cl2 → HfCpCl2 + Cp⁻ (X = Cl)", "ωB97M-V": 2.23, "PBE0-D3(BJ)": 2.14, "r²SCAN-D4": 2.03, "B2GP-PLYP-D3(BJ)": 2.34}, {"member": "e⁻ + HfCp2Br2 → HfCpBr2 + Cp⁻ (X = Br)", "ωB97M-V": 2.24, "PBE0-D3(BJ)": 2.16, "r²SCAN-D4": 2.03, "B2GP-PLYP-D3(BJ)": 2.38}, {"member": "e⁻ + HfCp2(NH2)2 → HfCp(NH2)2 + Cp⁻ (X = NH2, amido)", "ωB97M-V": 2.25, "PBE0-D3(BJ)": 2.11, "r²SCAN-D4": 2.05, "B2GP-PLYP-D3(BJ)": 2.31}, {"member": "e⁻ + HfCp2(OH)2 → HfCp(OH)2 + Cp⁻ (X = OH, hydroxo)", "ωB97M-V": 1.95, "PBE0-D3(BJ)": 1.84, "r²SCAN-D4": 1.82, "B2GP-PLYP-D3(BJ)": 2.0}, {"member": "e⁻ + HfCp2(OMe)2 → HfCp(OMe)2 + Cp⁻ (X = OMe, methoxo)", "ωB97M-V": 1.95, "PBE0-D3(BJ)": 1.79, "r²SCAN-D4": 1.76, "B2GP-PLYP-D3(BJ)": 1.98}], "agreement": {"margin": 0.05, "all methods": {"on_each_member's_sign": {"agree": 8, "disagree": 0}, "on_each_pair's_order": {"agree": 21, "disagree": 1, "too_close_to_tell": 6}}, "PBE0-D3(BJ) against ωB97M-V": {"on_each_member's_sign": {"agree": 8, "disagree": 0}, "on_each_pair's_order": {"agree": 21, "disagree": 0, "too_close_to_tell": 7}, "mean_difference": -0.111, "mean_absolute_difference_as_percent_of_the_mean_size": 4.7, "mean_absolute_difference_in_changes_between_members_as_percent_of_their_mean_size": 9.9}, "r²SCAN-D4 against ωB97M-V": {"on_each_member's_sign": {"agree": 8, "disagree": 0}, "on_each_pair's_order": {"agree": 21, "disagree": 0, "too_close_to_tell": 7}, "mean_difference": -0.17, "mean_absolute_difference_as_percent_of_the_mean_size": 7.2, "mean_absolute_difference_in_changes_between_members_as_percent_of_their_mean_size": 10.3}, "B2GP-PLYP-D3(BJ) against ωB97M-V": {"on_each_member's_sign": {"agree": 8, "disagree": 0}, "on_each_pair's_order": {"agree": 21, "disagree": 0, "too_close_to_tell": 7}, "mean_difference": 0.0812, "mean_absolute_difference_as_percent_of_the_mean_size": 3.5, "mean_absolute_difference_in_changes_between_members_as_percent_of_their_mean_size": 11.2}}}, {"quantity": "the threshold at 0 K of dissociative ionisation, in eV", "methods_and_checks": ["A threshold is the least energy that an electron has to bring for the parts at rest, with no barrier or resonance calculated, and a negative one means that the step gives out energy. Single points in PySCF, in a triple-zeta basis with diffuse functions (quadruple zeta for CCSD(T)), on ωB97X-D3(BJ) structures, with a shared spin–orbit shift and, unless the value is vertical, zero-point energy. A member may never have been made. Each ion has the lowest form that any start reached. Other isomers weren't searched for, and may lie lower. The check that follows covers only the members that are marked as within it. On 16 measured thresholds of dissociative ionisation (of halomethanes, three hydrides and three carbonyls), ωB97M-V is off by a mean of 0.25 eV (2.1%), which passes the limit of 3% that was set beforehand, as do its trends."], "members": [{"member": "e⁻ + HfCp2H2 → HfCpH2⁺ + Cp + 2 e⁻ (X = H)", "ωB97M-V": 11.24, "PBE0-D3(BJ)": 11.11, "r²SCAN-D4": 11.12, "B2GP-PLYP-D3(BJ)": 11.41}, {"member": "e⁻ + HfCp2Me2 → HfCpMe2⁺ + Cp + 2 e⁻ (X = Me)", "ωB97M-V": 10.46, "PBE0-D3(BJ)": 10.25, "r²SCAN-D4": 10.22, "B2GP-PLYP-D3(BJ)": 10.61}, {"member": "e⁻ + HfCp2F2 → HfCpF2⁺ + Cp + 2 e⁻ (X = F)", "ωB97M-V": 10.74, "PBE0-D3(BJ)": 10.61, "r²SCAN-D4": 10.63, "B2GP-PLYP-D3(BJ)": 10.87}, {"member": "e⁻ + HfCp2Cl2 → HfCpCl2⁺ + Cp + 2 e⁻ (X = Cl)", "ωB97M-V": 10.73, "PBE0-D3(BJ)": 10.6, "r²SCAN-D4": 10.53, "B2GP-PLYP-D3(BJ)": 10.89}, {"member": "e⁻ + HfCp2Br2 → HfCpBr2⁺ + Cp + 2 e⁻ (X = Br)", "ωB97M-V": 10.71, "PBE0-D3(BJ)": 10.57, "r²SCAN-D4": 10.46, "B2GP-PLYP-D3(BJ)": 10.85}, {"member": "e⁻ + HfCp2(NH2)2 → HfCp(NH2)2⁺ + Cp + 2 e⁻ (X = NH2, amido)", "ωB97M-V": 9.51, "PBE0-D3(BJ)": 9.35, "r²SCAN-D4": 9.34, "B2GP-PLYP-D3(BJ)": 9.64}, {"member": "e⁻ + HfCp2(OH)2 → HfCp(OH)2⁺ + Cp + 2 e⁻ (X = OH, hydroxo)", "ωB97M-V": 9.55, "PBE0-D3(BJ)": 9.44, "r²SCAN-D4": 9.46, "B2GP-PLYP-D3(BJ)": 9.67}, {"member": "e⁻ + HfCp2(OMe)2 → HfCp(OMe)2⁺ + Cp + 2 e⁻ (X = OMe, methoxo)", "ωB97M-V": 9.32, "PBE0-D3(BJ)": 9.17, "r²SCAN-D4": 9.17, "B2GP-PLYP-D3(BJ)": 9.39}], "agreement": {"margin": 0.05, "all methods": {"on_each_member's_sign": {"agree": 8, "disagree": 0}, "on_each_pair's_order": {"agree": 24, "disagree": 0, "too_close_to_tell": 4}}, "PBE0-D3(BJ) against ωB97M-V": {"on_each_member's_sign": {"agree": 8, "disagree": 0}, "on_each_pair's_order": {"agree": 24, "disagree": 0, "too_close_to_tell": 4}, "mean_difference": -0.145, "mean_absolute_difference_as_percent_of_the_mean_size": 1.4, "mean_absolute_difference_in_changes_between_members_as_percent_of_their_mean_size": 3.9}, "r²SCAN-D4 against ωB97M-V": {"on_each_member's_sign": {"agree": 8, "disagree": 0}, "on_each_pair's_order": {"agree": 24, "disagree": 0, "too_close_to_tell": 4}, "mean_difference": -0.166, "mean_absolute_difference_as_percent_of_the_mean_size": 1.6, "mean_absolute_difference_in_changes_between_members_as_percent_of_their_mean_size": 8.7}, "B2GP-PLYP-D3(BJ) against ωB97M-V": {"on_each_member's_sign": {"agree": 8, "disagree": 0}, "on_each_pair's_order": {"agree": 24, "disagree": 0, "too_close_to_tell": 4}, "mean_difference": 0.134, "mean_absolute_difference_as_percent_of_the_mean_size": 1.3, "mean_absolute_difference_in_changes_between_members_as_percent_of_their_mean_size": 4.1}}}, {"quantity": "the threshold at 0 K of dissociative attachment, with the electron on what remains, in eV", "methods_and_checks": ["A threshold is the least energy that an electron has to bring for the parts at rest, with no barrier or resonance calculated, and a negative one means that the step gives out energy. Single points in PySCF, in a triple-zeta basis with diffuse functions (quadruple zeta for CCSD(T)), on ωB97X-D3(BJ) structures, with a shared spin–orbit shift and, unless the value is vertical, zero-point energy. A member may never have been made. Each ion has the lowest form that any start reached. Other isomers weren't searched for, and may lie lower. Thresholds of attachment aren't checked against measurements."], "members": [{"member": "e⁻ + HfCp2H2 → HfCpH2⁻ + Cp (X = H)", "note": "The methods disagree on the spin of HfCpH2⁻: the triplet is lower in PBE0-D3(BJ) and r²SCAN-D4, by up to 0.13 eV. The relaxed HfCpH2⁻ is taken as the singlet in every method.", "ωB97M-V": 4.54, "PBE0-D3(BJ)": 4.43, "r²SCAN-D4": 4.33, "B2GP-PLYP-D3(BJ)": 4.65}, {"member": "e⁻ + HfCp2Me2 → HfCpMe2⁻ + Cp (X = Me)", "ωB97M-V": 4.28, "PBE0-D3(BJ)": 4.11, "r²SCAN-D4": 4.01, "B2GP-PLYP-D3(BJ)": 4.3}, {"member": "e⁻ + HfCp2F2 → HfCpF2⁻ + Cp (X = F)", "ωB97M-V": 3.59, "PBE0-D3(BJ)": 3.44, "r²SCAN-D4": 3.41, "B2GP-PLYP-D3(BJ)": 3.6}, {"member": "e⁻ + HfCp2Cl2 → HfCpCl2⁻ + Cp (X = Cl)", "note": "The methods disagree on the spin of HfCpCl2⁻: the triplet is lower in r²SCAN-D4, by up to 0.02 eV. The relaxed HfCpCl2⁻ is taken as the singlet in every method.", "ωB97M-V": 3.29, "PBE0-D3(BJ)": 3.19, "r²SCAN-D4": 3.05, "B2GP-PLYP-D3(BJ)": 3.4}, {"member": "e⁻ + HfCp2Br2 → HfCpBr2⁻ + Cp (X = Br)", "note": "The methods disagree on the spin of HfCpBr2⁻: the triplet is lower in PBE0-D3(BJ) and r²SCAN-D4, by up to 0.10 eV. The relaxed HfCpBr2⁻ is taken as the singlet in every method.", "ωB97M-V": 3.2, "PBE0-D3(BJ)": 3.13, "r²SCAN-D4": 2.96, "B2GP-PLYP-D3(BJ)": 3.35}, {"member": "e⁻ + HfCp2(OH)2 → HfCp(OH)2⁻ + Cp (X = OH, hydroxo)", "ωB97M-V": 3.68, "PBE0-D3(BJ)": 3.5, "r²SCAN-D4": 3.45, "B2GP-PLYP-D3(BJ)": 3.67}, {"member": "e⁻ + HfCp2(OMe)2 → HfCp(OMe)2⁻ + Cp (X = OMe, methoxo)", "ωB97M-V": 3.74, "PBE0-D3(BJ)": 3.52, "r²SCAN-D4": 3.46, "B2GP-PLYP-D3(BJ)": 3.7}], "agreement": {"margin": 0.05, "all methods": {"on_each_member's_sign": {"agree": 7, "disagree": 0}, "on_each_pair's_order": {"agree": 17, "disagree": 0, "too_close_to_tell": 4}}, "PBE0-D3(BJ) against ωB97M-V": {"on_each_member's_sign": {"agree": 7, "disagree": 0}, "on_each_pair's_order": {"agree": 20, "disagree": 0, "too_close_to_tell": 1}, "mean_difference": -0.143, "mean_absolute_difference_as_percent_of_the_mean_size": 3.8, "mean_absolute_difference_in_changes_between_members_as_percent_of_their_mean_size": 10.9}, "r²SCAN-D4 against ωB97M-V": {"on_each_member's_sign": {"agree": 7, "disagree": 0}, "on_each_pair's_order": {"agree": 18, "disagree": 0, "too_close_to_tell": 3}, "mean_difference": -0.236, "mean_absolute_difference_as_percent_of_the_mean_size": 6.3, "mean_absolute_difference_in_changes_between_members_as_percent_of_their_mean_size": 7.0}, "B2GP-PLYP-D3(BJ) against ωB97M-V": {"on_each_member's_sign": {"agree": 7, "disagree": 0}, "on_each_pair's_order": {"agree": 19, "disagree": 0, "too_close_to_tell": 2}, "mean_difference": 0.05, "mean_absolute_difference_as_percent_of_the_mean_size": 1.7, "mean_absolute_difference_in_changes_between_members_as_percent_of_their_mean_size": 14.8}}}]}